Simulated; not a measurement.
{"formula": "Y5AgAl4", "space_group": "P4/mmm", "property": "electric field gradients and quadrupole couplings", "method": {"name": "r²SCAN", "program": "dft", "known_error": "In our tests on 74 crystals, 83 quadrupole couplings of various elements lay typically 10% from the measured ones, and within 25% four times in five, though small ones can be far off."}, "notes": ["The gradients are for atoms at rest. Vzz is the tensor's principal value of largest size. A coupling is the size of eQVzz/h, for the isotope's tabulated quadrupole moment Q (Stone, IAEA, INDC(NDS)-0833, 2021). A site's number counts its element's sites in the structure's order."], "caution": "Some of these results are doubtful; see the notes after them.", "values": {"sites": {"Y1": {"Vzz_1e21_V_per_m2": 0.03}, "Y2": {"Vzz_1e21_V_per_m2": -0.5, "asymmetry": 0.0}, "Y3": {"Vzz_1e21_V_per_m2": -0.81, "asymmetry": 0.0}, "Ag": {"Vzz_1e21_V_per_m2": -1.45, "asymmetry": 0.0}, "Al1": {"Vzz_1e21_V_per_m2": 0.0}, "Al2": {"Vzz_1e21_V_per_m2": -0.65, "asymmetry": 0.0, "Vzz_axis": "along c", "isotope": "27Al", "quadrupole_coupling_size_MHz": 2.32, "highest_NQR_line_MHz": 0.696}}}, "structure": {"cell": {"a": 3.595, "c": 18.213}, "sites": [["Y", "1a", 0, 0, 0], ["Y", "2g", 0, 0, 0.1983], ["Y", "2g", 0, 0, 0.3984], ["Ag", "1d", 0.5, 0.5, 0.5], ["Al", "2h", 0.5, 0.5, 0.0988], ["Al", "2h", 0.5, 0.5, 0.2987]], "relaxed_in": "r²SCAN", "starting_structure": "a calculated one from the Alexandria database"}, "ground_state": {"method": "r²SCAN", "program": "dft", "energy_above_hull_meV_per_atom": 33, "magnetic_order": "none"}, "notes_on_the_results": {"notes": ["By Löwdin's projections, Al2's p orbital along the axis of Vzz holds 0.86 electrons, and the two across it 0.77 each on average. These counts move charge from anions to cations, so they compare only between sites with like neighbours, and to about 0.03 electron. In our tests an imbalance of under 0.2 electron followed the gradient poorly.", "At Al1, Vzz is under 0.005 in size, and is counted as zero.", "At Y1, Y2, Y3 and Ag, a coarser mesh of k-points may change the gradient by up to a quarter, or by 0.04 × 10²¹ V/m² where it is small.", "At Y1 the asymmetry comes out as 0.00. Only Vzz is given as a value, and it shows only that the gradient is near zero, since in a metal so small a one may be mostly the k-mesh's noise."]}, "run_times": {"this_property": ["r²SCAN single point with electric field gradients (10 atoms, 1,734 k-points): 12 s on 16 vCPUs (AMD EPYC).", "r²SCAN single point with electric field gradients (10 atoms, 784 k-points): 28 s on 4 vCPUs (AMD EPYC).", "r²SCAN single point (10 atoms, 392 k-points): 27 s on 4 vCPUs (AMD EPYC).", "Together these used 6.9 vCPU-minutes."]}}